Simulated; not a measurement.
{"material": "amorphous AlBO₃ on InGaP₂", "family": "amorphous insulators on silicon, germanium and other cubic channels", "design": {"channel": "InGaP2", "host": "B", "guest": "Al", "share": 0.5, "nitrogen": 0}, "what": "one cell of amorphous AlBO₃", "formula": "Al26B26O78", "method": "Quenched from the melt with the learned potential PET-MAD, which also gave the vibrations, and relaxed with its cell in r²SCAN (our DFT code). The gap with vibrations is from one snapshot, so its difference from the gap at rest is noisy. A gap is at Γ. It passes over one filled level for every 20 anions, and up to as many empty ones that are spread over fewer than ten atoms. The optical permittivity is from r²SCAN in VASP.", "check_against_measurements": {"summary": "This method failed its check, against internal photoemission from one group on 12 channels and photoemission from seven groups on silicon. Between channels, a change in the insulator's conduction edge over the channel's valence edge was 0.68 eV off (root mean square), where 0.5 was allowed and predicting no change gives 0.70. A change of insulator was 0.69 eV off for electrons, against 0.64, and 0.87 for holes, against 0.92. Without silica, both were about twice as far off as predicting no change. Against internal photoemission, the conduction edges of insulators other than silica lay 0.5 eV too low on silicon, on average, and 0.5 eV too high on germanium. Barriers for holes were 0.7 eV too high on average, and Al₂O₃'s and HfO₂'s on silicon 0.9 to 2.3 eV too high. Nine of the alloy channels weren't compared, SiGe among them. The channel's gap, which the barrier for electrons subtracts, is unchecked, as are the density, the permittivity and the bonds.", "properties": {}}, "caveats": ["By our own rule, a cell is partly crystallised if its cations' strongest Bragg peak is over half a perfect crystal's. Glassy ones have 0.15 to 0.4 of it, and some lie between.", "The hybrid's gaps of these glasses can miss those of real films by about 2 eV either way. Silica's is 9.9 eV against a measured 8.9 (Afanas'ev and Stesmans, 2000)."], "quench_ps": 13.8, "partly_crystallised": false, "density_g_cm3": 2.15, "optical_permittivity_zz": 2.233, "gap_ev": {"r2scan": 4.768, "hse06": 5.873, "dielectric_dependent_pbe0": 8.626, "dielectric_dependent_pbe0_with_vibrations": 8.315}, "cations": {"Al": {"anions_around": 4.385, "median_bond_angstrom": 1.804}, "B": {"anions_around": 3.077, "median_bond_angstrom": 1.375}}, "largest_force_left_ev_angstrom": 0.063, "structure_from_learned_potential": {"lattice_angstrom": [[11.987, 0.0, 0.0], [0.0, 11.987, 0.0], [0.0, 0.0, 11.987]], "sites_fractional": [["O", 0.6545, 0.3156, 0.6053], ["O", 0.6839, 0.6675, 0.4057], ["O", 0.2212, 0.019, 0.1605], ["O", 0.8547, 0.6102, 0.3298], ["Al", 0.6554, 0.9204, 0.5456], ["O", 0.1469, 0.9505, 0.7018], ["O", 0.2496, 0.7782, 0.8284], ["O", 0.9799, 0.0751, 0.6108], ["O", 0.2126, 0.1156, 0.8287], ["Al", 0.9793, 0.6462, 0.5953], ["B", 0.4439, 0.4353, 0.0399], ["B", 0.3986, 0.7186, 0.3325], ["B", 0.0888, 0.4926, 0.1523], ["B", 0.6967, 0.3637, 0.6937], ["Al", 0.7728, 0.4691, 0.8451], ["Al", 0.5176, 0.6163, 0.9093], ["O", 0.1488, 0.5912, 0.1465], ["O", 0.9997, 0.0835, 0.8513], ["Al", 0.8383, 0.3304, 0.4269], ["Al", 0.0534, 0.1938, 0.5411], ["O", 0.952, 0.5107, 0.6316], ["O", 0.1811, 0.9585, 0.439], ["O", 0.4972, 0.4238, 0.4331], ["O", 0.7679, 0.6119, 0.8015], ["Al", 0.0822, 0.0836, 0.7287], ["B", 0.2306, 0.0726, 0.4438], ["O", 0.5162, 0.991, 0.569], ["O", 0.6113, 0.6378, 0.0186], ["O", 0.7016, 0.7132, 0.6424], ["O", 0.327, 0.5016, 0.5544], ["O", 0.267, 0.7918, 0.5728], ["Al", 0.5917, 0.2603, 0.0618], ["O", 0.9934, 0.0065, 0.0997], ["O", 0.558, 0.082, 0.3479], ["B", 0.0029, 0.7642, 0.9491], ["B", 0.251, 0.0492, 0.9157], ["O", 0.7395, 0.4912, 0.9978], ["B", 0.5356, 0.0018, 0.684], ["O", 0.8561, 0.6887, 0.5076], ["O", 0.2631, 0.2465, 0.2092], ["Al", 0.8601, 0.7427, 0.8246], ["B", 0.8087, 0.7571, 0.6052], ["O", 0.5141, 0.7155, 0.326], ["O", 0.077, 0.2661, 0.8918], ["O", 0.2753, 0.403, 0.3468], ["O", 0.224, 0.5917, 0.8956], ["Al", 0.9967, 0.3438, 0.9892], ["O", 0.7359, 0.307, 0.081], ["B", 0.2703, 0.323, 0.2806], ["O", 0.3047, 0.0556, 0.5549], ["O", 0.9232, 0.6852, 0.9448], ["O", 0.1811, 0.9608, 0.947], ["B", 0.5438, 0.1173, 0.2392], ["O", 0.4519, 0.1117, 0.1776], ["B", 0.248, 0.5096, 0.8083], ["O", 0.9714, 0.1904, 0.0248], ["O", 0.3655, 0.2699, 0.8173], ["Al", 0.4925, 0.3564, 0.8234], ["O", 0.1258, 0.2177, 0.6733], ["O", 0.3409, 0.815, 0.3212], ["Al", 0.3738, 0.4958, 0.4153], ["Al", 0.3132, 0.1038, 0.2192], ["O", 0.905, 0.4088, 0.098], ["O", 0.5076, 0.3698, 0.1026], ["O", 0.624, 0.927, 0.7066], ["O", 0.5729, 0.6343, 0.776], ["O", 0.6455, 0.3887, 0.7953], ["B", 0.2979, 0.6967, 0.8812], ["Al", 0.225, 0.5285, 0.0283], ["O", 0.8712, 0.1399, 0.1882], ["O", 0.327, 0.0875, 0.3667], ["Al", 0.2009, 0.8389, 0.3499], ["B", 0.1776, 0.7277, 0.5387], ["O", 0.856, 0.3575, 0.2782], ["O", 0.7537, 0.8418, 0.8337], ["O", 0.9332, 0.6671, 0.1654], ["B", 0.602, 0.7474, 0.3875], ["B", 0.9431, 0.104, 0.1107], ["O", 0.7988, 0.8743, 0.5755], ["Al", 0.4349, 0.1455, 0.8667], ["Al", 0.1232, 0.9373, 0.0998], ["Al", 0.1447, 0.8745, 0.8281], ["O", 0.1204, 0.8358, 0.2251], ["O", 0.3537, 0.0666, 0.9559], ["O", 0.1171, 0.6701, 0.6158], ["O", 0.395, 0.6882, 0.9329], ["B", 0.7933, 0.6533, 0.415], ["O", 0.0271, 0.4563, 0.239], ["O", 0.3364, 0.5402, 0.7464], ["O", 0.1376, 0.7346, 0.4317], ["Al", 0.6436, 0.1528, 0.4501], ["B", 0.8424, 0.6298, 0.2175], ["O", 0.1552, 0.1582, 0.4464], ["Al", 0.7666, 0.2327, 0.2222], ["B", 0.802, 0.391, 0.0305], ["O", 0.4867, 0.0683, 0.7559], ["O", 0.8048, 0.4077, 0.7014], ["O", 0.0085, 0.8277, 0.8532], ["B", 0.0181, 0.1673, 0.9178], ["O", 0.8089, 0.4478, 0.5055], ["B", 0.6756, 0.6562, 0.7375], ["O", 0.3452, 0.4752, 0.0752], ["O", 0.8616, 0.3711, 0.9209], ["O", 0.6142, 0.8502, 0.43], ["O", 0.5431, 0.2326, 0.9242], ["O", 0.1071, 0.4327, 0.053], ["O", 0.7257, 0.0587, 0.527], ["O", 0.7313, 0.2396, 0.373], ["O", 0.4784, 0.4657, 0.9274], ["Al", 0.0642, 0.7192, 0.165], ["Al", 0.5212, 0.3428, 0.5457], ["Al", 0.2074, 0.266, 0.793], ["O", 0.9478, 0.2712, 0.4901], ["B", 0.6973, 0.584, 0.0618], ["O", 0.0773, 0.7864, 0.0335], ["O", 0.6315, 0.1722, 0.1813], ["O", 0.7451, 0.603, 0.163], ["O", 0.7926, 0.0204, 0.75], ["O", 0.4586, 0.404, 0.6724], ["O", 0.1943, 0.4145, 0.8114], ["O", 0.901, 0.7393, 0.6825], ["O", 0.348, 0.6183, 0.3468], ["Al", 0.8445, 0.0194, 0.614], ["Al", 0.4313, 0.0786, 0.4754], ["O", 0.5112, 0.2005, 0.5084], ["B", 0.7281, 0.9317, 0.7724], ["Al", 0.2317, 0.9296, 0.5804], ["B", 0.3722, 0.4828, 0.6516], ["B", 0.8606, 0.4553, 0.6045], ["B", 0.9277, 0.4077, 0.2112]]}, "structure_after_r2scan": {"lattice_angstrom": [[11.886, 0.013, -0.226], [0.013, 12.211, 0.167], [-0.226, 0.167, 11.875]], "sites_fractional": [["O", 0.6536, 0.3148, 0.6007], ["O", 0.7, 0.7092, 0.3699], ["O", 0.2171, 0.0189, 0.1669], ["O", 0.8597, 0.6096, 0.3294], ["Al", 0.6509, 0.9249, 0.5493], ["O", 0.1434, 0.9582, 0.7085], ["O", 0.2407, 0.7826, 0.8374], ["O", 0.9775, 0.0807, 0.6122], ["O", 0.2105, 0.1185, 0.8359], ["Al", 0.9837, 0.6482, 0.5933], ["B", 0.4442, 0.4332, 0.0323], ["B", 0.3911, 0.7193, 0.3463], ["B", 0.0901, 0.4924, 0.1511], ["B", 0.6969, 0.3635, 0.6894], ["Al", 0.7734, 0.4659, 0.8401], ["Al", 0.5219, 0.609, 0.8947], ["O", 0.1477, 0.5897, 0.1379], ["O", 0.9966, 0.089, 0.8544], ["Al", 0.8354, 0.3372, 0.427], ["Al", 0.0511, 0.198, 0.5422], ["O", 0.9499, 0.5151, 0.626], ["O", 0.1769, 0.9624, 0.4436], ["O", 0.4912, 0.4282, 0.4276], ["O", 0.7764, 0.6074, 0.7966], ["Al", 0.0806, 0.0897, 0.7342], ["B", 0.2248, 0.0753, 0.4468], ["O", 0.5145, 0.9976, 0.5777], ["O", 0.6148, 0.6307, 0.0091], ["O", 0.7057, 0.7114, 0.6338], ["O", 0.3103, 0.4807, 0.543], ["O", 0.2632, 0.8004, 0.591], ["Al", 0.593, 0.2589, 0.0616], ["O", 0.9895, 0.005, 0.1043], ["O", 0.5603, 0.0849, 0.3542], ["B", 0.0116, 0.7615, 0.9487], ["B", 0.2519, 0.0501, 0.9231], ["O", 0.7386, 0.4834, 0.992], ["B", 0.5383, 0.0003, 0.6938], ["O", 0.8595, 0.6972, 0.5014], ["O", 0.2631, 0.2439, 0.1987], ["Al", 0.8693, 0.7337, 0.8219], ["B", 0.8117, 0.7597, 0.5988], ["O", 0.5074, 0.7077, 0.3425], ["O", 0.0778, 0.2657, 0.8962], ["O", 0.2738, 0.4092, 0.3184], ["O", 0.2277, 0.5923, 0.8858], ["Al", 0.998, 0.3403, 0.9916], ["O", 0.7378, 0.3031, 0.0809], ["B", 0.2722, 0.3248, 0.2614], ["O", 0.301, 0.0591, 0.5622], ["O", 0.9474, 0.6712, 0.9375], ["O", 0.1808, 0.9635, 0.9539], ["B", 0.5447, 0.1176, 0.2433], ["O", 0.4498, 0.1106, 0.1813], ["B", 0.2488, 0.5084, 0.8041], ["O", 0.9746, 0.1892, 0.0304], ["O", 0.3648, 0.2663, 0.8157], ["Al", 0.4933, 0.3518, 0.8204], ["O", 0.1248, 0.2214, 0.6758], ["O", 0.3387, 0.8181, 0.3423], ["Al", 0.3639, 0.4948, 0.4067], ["Al", 0.3116, 0.1033, 0.2216], ["O", 0.9073, 0.4041, 0.0969], ["O", 0.5078, 0.3657, 0.0976], ["O", 0.6268, 0.9238, 0.7133], ["O", 0.5797, 0.6236, 0.7627], ["O", 0.6461, 0.3847, 0.7903], ["B", 0.2982, 0.6972, 0.8733], ["Al", 0.2209, 0.523, 0.0185], ["O", 0.8745, 0.1391, 0.1939], ["O", 0.3221, 0.0913, 0.3715], ["Al", 0.1967, 0.842, 0.3617], ["B", 0.1764, 0.7331, 0.5561], ["O", 0.8585, 0.3562, 0.2781], ["O", 0.758, 0.8254, 0.8368], ["O", 0.9337, 0.6766, 0.1647], ["B", 0.5976, 0.7601, 0.3872], ["B", 0.9437, 0.1027, 0.1164], ["O", 0.7975, 0.876, 0.5718], ["Al", 0.4359, 0.1431, 0.8694], ["Al", 0.1203, 0.936, 0.1054], ["Al", 0.1402, 0.8809, 0.8356], ["O", 0.1217, 0.8326, 0.2307], ["O", 0.3576, 0.0653, 0.9623], ["O", 0.123, 0.6651, 0.6296], ["O", 0.4038, 0.6866, 0.9087], ["B", 0.8013, 0.6711, 0.4012], ["O", 0.0288, 0.459, 0.2391], ["O", 0.3297, 0.5333, 0.7324], ["O", 0.1294, 0.7441, 0.4484], ["Al", 0.6428, 0.159, 0.4557], ["B", 0.8475, 0.6284, 0.2143], ["O", 0.148, 0.1591, 0.4468], ["Al", 0.7697, 0.2303, 0.2257], ["B", 0.8027, 0.3852, 0.0281], ["O", 0.492, 0.0625, 0.7678], ["O", 0.8042, 0.4105, 0.697], ["O", 0.0033, 0.8328, 0.8565], ["B", 0.0178, 0.169, 0.9222], ["O", 0.8014, 0.4525, 0.4993], ["B", 0.6825, 0.6511, 0.7285], ["O", 0.3465, 0.4751, 0.0659], ["O", 0.8614, 0.3662, 0.9191], ["O", 0.5927, 0.854, 0.4417], ["O", 0.5454, 0.2316, 0.9228], ["O", 0.1082, 0.429, 0.0556], ["O", 0.7228, 0.0612, 0.5351], ["O", 0.7319, 0.2416, 0.3757], ["O", 0.4783, 0.4624, 0.9187], ["Al", 0.0695, 0.7175, 0.1671], ["Al", 0.5165, 0.3444, 0.5408], ["Al", 0.2069, 0.2678, 0.7982], ["O", 0.948, 0.2838, 0.4963], ["B", 0.701, 0.5749, 0.0548], ["O", 0.0824, 0.7896, 0.0369], ["O", 0.6318, 0.1716, 0.1843], ["O", 0.755, 0.5895, 0.156], ["O", 0.8052, 0.0014, 0.7552], ["O", 0.4541, 0.3988, 0.6676], ["O", 0.1981, 0.4137, 0.8238], ["O", 0.9066, 0.7396, 0.679], ["O", 0.3334, 0.6229, 0.3507], ["Al", 0.8465, 0.0151, 0.6166], ["Al", 0.4267, 0.0838, 0.484], ["O", 0.5066, 0.2047, 0.5072], ["B", 0.7354, 0.9183, 0.778], ["Al", 0.2272, 0.9359, 0.5895], ["B", 0.362, 0.4712, 0.6423], ["B", 0.8574, 0.4603, 0.599], ["B", 0.93, 0.4067, 0.2115]]}, "run_times": ["r²SCAN and HSE06 on the channel's crystal in our DFT code (8 atoms): 85 s on 16 vCPUs (Intel Xeon).", "melt, quench and vibrations of the glass with PET-MAD, 6 runs (130 atoms): 977 to 2,703 s each on 4 vCPUs (AMD EPYC, Intel Xeon).", "r²SCAN relaxation of the glass in our DFT code, 6 runs (130 atoms): 220 to 573 s each on 16 vCPUs (AMD EPYC, Intel Xeon).", "levels of the glass in our DFT code, once with HSE06 and twice with dielectric-dependent PBE0, 6 runs (130 atoms): 246 to 554 s each on 16 vCPUs (AMD EPYC, Intel Xeon).", "melt and quench of the insulator on the channel with PET-MAD, 10 runs (260 atoms): 550 to 1,714 s each on 16 vCPUs (AMD EPYC, Intel Xeon).", "r²SCAN relaxation of the stack in our DFT code, 10 runs (260 atoms): 220 to 495 s each on 16 vCPUs (AMD EPYC, Intel Xeon)."]}